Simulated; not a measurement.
{"formula": "Sc3In", "space_group": "P6_3/mmc", "property": "relaxed structure and ground state", "method": {"name": "optB88-vdW", "program": "VASP 6.6.1", "in_general": "The crystal is relaxed with density functional theory in VASP, a plane-wave PAW code, using optB88-vdW, a nonlocal van der Waals functional, with spin. DFT starts from a learned potential's guess (PET-MAD or PET-OMat) where that lies near the starting structure, and from the starting structure too where the guess goes far. A few collinear magnetic orders are tried wherever a moment survives, and the relaxation keeps the starting symmetry unless such an order lowers it. All this is at 0 K, for perfectly ordered crystals, without zero-point energy, spin–orbit coupling or a Hubbard U. VASP gives the energies, forces and stresses, and our own optimiser moves the atoms and the cell, with the stress corrected for the finite cutoff."}, "caution": "Some of these results are doubtful; see the notes after them.", "structure": {"cell": {"a": 6.362, "c": 5.192}, "sites": [["Sc", "6h", 0.8317, 0.6634, 0.25], ["In", "2c", "1/3", "2/3", 0.25]], "relaxed_in": "optB88-vdW", "starting_structure": "a measured one from the Crystallography Open Database", "before_relaxation": {"space_group": "P6_3/mmc", "cell": {"a": 6.421, "c": 5.183}, "sites": [["Sc", "6h", 0.833, 0.666, 0.25], ["In", "2c", "1/3", "2/3", 0.25]]}}, "values": {"volume_Å3_per_atom": 22.75, "density_g_per_cm3": 4.56, "formation_energy_eV_per_atom": -0.311, "band_gap_eV": 0.0, "magnetic_order": "ferromagnetic", "net_spin_moment_μB_per_formula_unit": 1.42, "largest_atomic_spin_moment_μB": 0.34}, "measured": ["Measured at an unlisted temperature: a = 6.421 Å and c = 5.183 Å (Compton and Matthias, Acta Crystallographica 15, 94, 1962; COD 2310365). The relaxed volume is 1.7% smaller. In the measured cell, the relaxed fractional coordinates put every atom within 0.02 Å of its measured place."], "notes_on_the_results": {"notes": ["Relaxed Sc₃In: space group P6_3/mmc, 8 atoms in the primitive cell, 22.75 Å³ per atom, 4.56 g/cm³", "Neighbours: Sc has 8 Sc (2 at 3.15, 4 at 3.19 and 2 at 3.21 Å) and 4 In (2 at 3.17 and 2 at 3.18 Å) [anticuboctahedron]. In has 12 Sc (6 at 3.17 and 6 at 3.18 Å) [anticuboctahedron].", "Formation energy: −0.311 eV per atom, from hcp Sc (space group P6_3/mmc) and tetragonal In (space group I4/mmm).", "Magnetism: undecided, since the lowest states are too close to rank with confidence. One has opposed spins and no net moment, and the results here are for another, which is ferromagnetic, with a net moment of 1.42 μB per formula unit (μ₀M = 0.182 T). The moments within atomic spheres, whose radii are about 0.4 of each atom's shortest bond and so grow with it, are Sc 0.34 μB. DFT often gives a metal weak moments that the real one lacks, so these may not be real.", "This is the lowest state found from ten collinear starts. On the structure relaxed from parallel spins, rougher runs with fewer k-points give the states these energies in meV per Sc, by the share of Sc–Sc pairs that are opposed: parallel, 0; half at 3.19 Å, 2/3 at 3.21 Å and half at 4.48 Å (0.2 μB on Sc), +3.8; half at 3.19 Å, none at 3.21 Å and half at 4.48 Å (0.2 μB on Sc), +6.0; none at 3.19 Å, none at 3.21 Å and half at 4.48 Å (0.2 μB on only 2/3 of the Sc), +7.7. With each relaxed and with the full k-points, the best other state lies 4.4 meV per Sc higher. The list leaves out the state without moments, which lies at +20.", "Band gap (optB88-vdW): none, so it is a metal. The density of states at the Fermi level, averaged over about 0.1 eV, is 1.18 per eV per atom. Its spin polarisation is 44%, in favour of the majority spin."]}, "run_times": {"this_calculation": ["VASP, optB88-vdW single point, 10 runs (8 atoms): from 52 s (36 k-points, spin-polarised, light settings) to 3.9 min (384 k-points, spin-polarised) on 16 vCPUs, summing to 21 min.", "VASP, optB88-vdW single point, 5 runs (16 atoms, spin-polarised): from 2.9 min (75 k-points, light settings) to 15 min (192 k-points) on 32 vCPUs, summing to 42 min.", "The learned potential PET-OMat, finite-difference Hessian to precondition DFT's relaxation, 2 runs: 9 s (8 atoms) and 10 s (16 atoms) on 4 vCPUs (Intel Xeon).", "VASP, optB88-vdW relaxation (8 atoms, 150 k-points, spin-polarised, 4 steps): 7.1 min on 16 vCPUs (AMD EPYC).", "VASP, optB88-vdW relaxation (16 atoms, 192 k-points, spin-polarised, 3 steps): 41 min on 32 vCPUs (AMD EPYC).", "VASP, optB88-vdW single point with band energies (8 atoms, 384 k-points, bands at 84 k-points, spin-polarised): 11 min on 16 vCPUs (AMD EPYC).", "Together these used 55 vCPU-hours."]}}